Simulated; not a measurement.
{"material": "amorphous Sn₅₇Ga₂₃Ge₂₀ oxide", "family": "amorphous oxide semiconductors", "design": {"base": "Sn", "second": "Ga", "second_percent": 23, "third": "Ge", "third_percent": 20, "fourth": null, "fourth_percent": 0}, "nominal_atomic_percent": {"Ga": 7.97, "Ge": 6.93, "O": 65.34, "Sn": 19.76}, "method": "One cell of this glass, which learned potentials quenched from the melt and DFT then relaxed. One cell's values scatter about the glass's. Springs kept the hot anions from pairing. So fast a quench leaves more disorder than a real glass has, and the composition may really crystallise or unmix. VASP then calculated the cells in r²SCAN+rVV10 at one k-point, without spin. A cell counts as relaxed if no force is over 0.15 eV/Å. A learned potential proposes how the ions follow a strain or a field, and directions in which it slides are pinned. That can leave one cell's modulus a fifth too high. The moduli are Voigt's averages, an upper bound. Neighbours are counted within 1.32 times the cation's usual distance to its three nearest anions, and their means are over the cations. The mean bond length averages each kind of bond's median. The formation energy is from the elements' crystals and molecules, whose runs had their own cutoff and k-meshes, with no correction. The electrons' responses are plain r²SCAN's. The spectrum is of independent electrons on a finer mesh, with the empty bands raised by HSE06's shift. Tauc's line is fitted where α is 30,000 to 200,000 per cm, and no gap is given where it ends well below the cells' lowest transitions. The index is at 633 nm, from ε∞ in a finite field, with that spectrum's dispersion.", "check_against_measurements": {"summary": "Against measurements on dense films and bulk glasses of oxides and oxynitrides, this method's mean error, and its root-mean-square error in a change, were: density 1% low and 5% (45 cases); Young's modulus 18% low and 21% (29 cases); index 1% high and 3% (34 cases); dielectric constant κ 3% low and 37% (76 cases); Tauc gap 13% low and 23% (31 cases, and 1 with no value). Over amorphous materials of all sorts, they were 1% high and 2% for 50 bond lengths, and 1% high and 13% for 53 coordination numbers. No formation energy or thermal conductivity was compared.", "properties": {"density": {"bar": "met", "least_change_taken_as_resolved": "12%"}, "Young's modulus": {"bar": "missed, with an error in a change of 21% (23% among films), against a bar of 11% and 64% for predicting no change", "least_change_taken_as_resolved": "26%"}, "refractive index": {"bar": "missed, with an error in a change of 4.1% among films, against a bar of 3.5% and 19% for predicting no change", "least_change_taken_as_resolved": "7%"}, "dielectric constant κ": {"bar": "missed, with an error in a change of 37% (45% among films), against a bar of 15% and 90% for predicting no change", "least_change_taken_as_resolved": "57%"}, "mean bond length": {"bar": "missed, with an error in a change of 2.7% among films, against a bar of 2% and 22% for predicting no change", "least_change_taken_as_resolved": "4%"}, "mean coordination number": {"bar": "missed, with an error in a change of 13% (15% among films), against a bar of 10% and 69% for predicting no change", "least_change_taken_as_resolved": "17%"}}}, "atoms_in_the_cell": {"Ga": 8, "Ge": 7, "O": 66, "Sn": 20}, "density_g_per_cm3": 5.587, "youngs_modulus_gpa": 100.963, "mean_coordination": 5.286, "mean_bond_length_angstrom": 1.988, "formation_energy_ev_per_atom": -1.76, "bulk_modulus_gpa": 86.788, "shear_modulus_gpa": 38.65, "failures": [], "structure_from_the_learned_potential": {"cubic_cell_side_angstrom": 11.039, "positions_angstrom": {"Ga": [[2.543, 2.735, 0.037], [10.156, 3.366, 3.524], [7.772, 2.435, 9.418], [7.975, 5.477, 8.338], [10.16, 3.678, 10.707], [5.582, 9.358, 4.2], [10.018, 0.057, 6.953], [3.229, 6.942, 7.47]], "Ge": [[4.173, 0.588, 6.083], [7.224, 1.077, 5.652], [8.246, 9.036, 5.382], [9.17, 5.673, 1.905], [6.559, 10.543, 9.706], [4.397, 4.885, 2.871], [5.83, 9.311, 1.26]], "O": [[0.959, 10.927, 10.952], [0.422, 6.06, 5.31], [9.78, 5.458, 7.419], [5.612, 10.741, 0.195], [5.681, 1.576, 6.302], [10.203, 7.035, 2.165], [6.939, 9.774, 2.575], [1.247, 3.758, 6.616], [5.367, 3.78, 1.752], [7.68, 1.213, 1.17], [2.842, 5.884, 3.206], [6.914, 10.391, 5.264], [8.613, 1.256, 6.677], [4.16, 3.533, 8.008], [8.203, 3.582, 8.079], [9.574, 7.763, 5.291], [8.184, 10.157, 10.048], [10.107, 1.467, 2.815], [10.774, 9.902, 1.954], [2.339, 8.339, 6.789], [2.415, 2.011, 1.707], [4.242, 10.542, 4.743], [0.905, 3.571, 3.658], [2.232, 7.979, 1.32], [8.684, 9.626, 6.999], [1.615, 0.263, 3.264], [5.107, 7.116, 7.325], [4.488, 5.976, 1.196], [2.947, 1.657, 5.448], [11.027, 1.599, 7.549], [0.181, 10.073, 5.895], [10.107, 8.0, 10.4], [6.909, 8.007, 4.835], [3.819, 7.291, 9.515], [7.602, 1.737, 4.08], [9.31, 5.282, 10.053], [0.236, 4.002, 9.054], [9.178, 10.131, 4.147], [4.541, 9.059, 2.428], [4.408, 7.888, 4.663], [9.862, 4.096, 1.461], [5.737, 5.471, 3.805], [9.477, 2.052, 9.975], [0.91, 6.393, 10.927], [1.835, 5.964, 8.342], [4.3, 1.992, 10.771], [2.828, 4.432, 10.431], [6.823, 3.217, 10.803], [5.772, 9.497, 8.612], [7.59, 6.062, 1.351], [3.829, 0.211, 7.744], [9.009, 5.022, 3.551], [6.413, 1.175, 9.07], [7.855, 7.403, 8.62], [3.461, 5.61, 6.013], [4.966, 1.07, 2.68], [7.4, 5.703, 6.339], [9.646, 3.647, 5.397], [6.292, 5.596, 9.503], [10.506, 10.468, 8.642], [0.563, 2.479, 0.147], [2.221, 2.036, 9.254], [1.303, 8.41, 4.071], [6.144, 8.062, 0.123], [10.728, 7.8, 7.94], [3.577, 3.62, 3.833]], "Sn": [[0.196, 10.068, 3.916], [6.238, 5.062, 0.38], [0.574, 7.941, 6.109], [3.25, 1.614, 3.492], [5.845, 7.585, 9.168], [5.803, 1.857, 1.089], [0.65, 0.933, 1.576], [8.255, 0.362, 2.813], [2.247, 3.983, 8.336], [0.207, 8.163, 0.937], [1.968, 4.689, 4.92], [4.388, 1.769, 8.789], [5.6, 6.402, 5.531], [10.223, 3.399, 7.27], [2.902, 6.388, 11.007], [10.93, 6.197, 9.155], [9.277, 5.724, 5.416], [3.045, 7.886, 3.217], [9.221, 8.902, 8.865], [0.288, 1.063, 9.499]]}}, "structure_relaxed_by_dft": {"cubic_cell_side_angstrom": 11.014, "positions_angstrom": {"Ga": [[2.553, 2.738, 0.049], [10.108, 3.362, 3.5], [7.77, 2.414, 9.392], [7.95, 5.461, 8.312], [10.137, 3.665, 10.691], [5.57, 9.343, 4.18], [10.004, 0.056, 6.942], [3.228, 6.935, 7.449]], "Ge": [[4.122, 0.559, 6.089], [7.187, 1.095, 5.655], [8.222, 9.019, 5.378], [9.144, 5.676, 1.9], [6.539, 10.52, 9.668], [4.386, 4.856, 2.864], [5.82, 9.286, 1.249]], "O": [[0.991, 10.903, 10.945], [0.426, 6.047, 5.295], [9.767, 5.447, 7.405], [5.598, 10.723, 0.188], [5.628, 1.571, 6.301], [10.195, 7.027, 2.172], [6.93, 9.747, 2.568], [1.241, 3.746, 6.598], [5.358, 3.759, 1.747], [7.673, 1.214, 1.171], [2.834, 5.861, 3.192], [6.886, 10.375, 5.262], [8.585, 1.26, 6.681], [4.16, 3.539, 7.977], [8.198, 3.568, 8.055], [9.555, 7.754, 5.283], [8.169, 10.153, 10.026], [10.084, 1.465, 2.81], [10.739, 9.88, 1.946], [2.343, 8.344, 6.773], [2.439, 2.002, 1.721], [4.206, 10.527, 4.71], [0.891, 3.567, 3.629], [2.232, 7.971, 1.312], [8.663, 9.611, 6.995], [1.613, 0.255, 3.27], [5.109, 7.105, 7.295], [4.478, 5.961, 1.186], [2.896, 1.637, 5.456], [11.014, 1.592, 7.535], [0.19, 10.052, 5.882], [10.059, 7.978, 10.396], [6.895, 7.981, 4.816], [3.812, 7.273, 9.48], [7.576, 1.752, 4.078], [9.278, 5.268, 10.041], [0.238, 3.993, 9.042], [9.157, 10.12, 4.15], [4.521, 9.045, 2.412], [4.394, 7.866, 4.654], [9.822, 4.08, 1.476], [5.73, 5.458, 3.787], [9.473, 2.021, 9.959], [0.905, 6.382, 10.898], [1.822, 5.961, 8.315], [4.304, 1.999, 10.735], [2.827, 4.434, 10.407], [6.831, 3.214, 10.779], [5.76, 9.473, 8.565], [7.564, 6.065, 1.341], [3.788, 0.188, 7.759], [8.965, 5.039, 3.55], [6.395, 1.175, 9.027], [7.839, 7.389, 8.595], [3.453, 5.589, 6.003], [4.975, 1.046, 2.67], [7.388, 5.68, 6.319], [9.619, 3.634, 5.377], [6.271, 5.574, 9.469], [10.504, 10.436, 8.64], [0.573, 2.484, 0.169], [2.217, 2.036, 9.227], [1.296, 8.39, 4.052], [6.126, 8.033, 0.11], [10.711, 7.79, 7.93], [3.577, 3.59, 3.843]], "Sn": [[0.19, 10.042, 3.905], [6.223, 5.051, 0.373], [0.58, 7.927, 6.101], [3.269, 1.578, 3.507], [5.835, 7.565, 9.134], [5.797, 1.849, 1.078], [0.665, 0.945, 1.585], [8.233, 0.37, 2.817], [2.245, 3.987, 8.314], [0.209, 8.153, 0.933], [1.963, 4.666, 4.899], [4.379, 1.772, 8.754], [5.595, 6.383, 5.51], [10.2, 3.382, 7.247], [2.897, 6.385, 10.979], [10.899, 6.177, 9.13], [9.267, 5.72, 5.408], [3.037, 7.863, 3.206], [9.203, 8.887, 8.854], [0.312, 1.053, 9.483]]}}, "run_times": ["melt and quench on the learned potential PET-MAD-S 1.6 (with VASP's single points, to correct its pressure), 6 runs (101 atoms): 2,114 to 7,313 s each on 16 vCPUs (AMD EPYC, Intel Xeon).", "r²SCAN+rVV10 relaxation in VASP, 6 runs (101 atoms): 700 to 1,990 s each on 16 vCPUs (AMD EPYC).", "r²SCAN response to a field in VASP, 4 runs (101 atoms): 1,721 to 3,782 s each on 16 vCPUs (AMD EPYC, Intel Xeon).", "r²SCAN+rVV10 force constants in VASP, 4 runs (101 atoms): 1,434 to 1,814 s each on 16 vCPUs (AMD EPYC, Intel Xeon).", "r²SCAN+rVV10 elastic constants in VASP, 6 runs (101 atoms): 2,095 to 3,376 s each on 16 vCPUs (AMD EPYC, Intel Xeon).", "HSE06 levels in VASP, 4 runs (101 atoms): 278 to 444 s each on 16 vCPUs (AMD EPYC, Intel Xeon).", "r²SCAN optical spectrum in VASP, 4 runs (101 atoms): 1,481 to 4,219 s each on 16 vCPUs (AMD EPYC).", "r²SCAN response to a field in VASP (again, by damped steps, as the Born charges had missed their sum rule) (101 atoms): 4,065 s on 16 vCPUs (Intel Xeon)."]}